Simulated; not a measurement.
{"formula": "CrN", "space_group": "Cmcm", "property": "orbital make-up of the electronic states", "method": {"name": "r²SCAN, with Löwdin's projections of the states", "program": "our DFT code", "known_error": "In our tests on 61 crystals, our DFT code and VASP agreed within 0.05 eV on a centre and 1 point on a share nine times in ten, but another choice of orbitals often changes a share by 10 to 60% of itself, and typically moves a centre by 0.1 eV, or by 0.3 for an early metal's d and 0.7 for a metal's p."}, "notes": ["Our DFT code projects the states on free atoms' orbitals, made orthogonal by Löwdin's method, and our own script averages over energy, so counts and shares are approximate.", "A shell's centre is the mean energy of the middle 80% of its filled states, over all its element's atoms, and its marks are the means around their 10% and 90% points. Its count includes its share of the bonds, so a formally empty shell has one too.", "What a shell has below the lowest energy that is counted, as in the 2s bands of N, O and F, is left out, so its count can be short.", "Energies are from the valence-band top, and states are counted down to −12 eV. A shell may have gaps between its marks, so its centre is a mean and needn't be a level. Weight in a distant band can pull a mark far out, and the centre too.", "The shares of the highest filled and the lowest empty state are means over any states that are degenerate with them. Those within 0.3 eV can differ, since a flatter band nearby can outweigh that state.", "The rest of the states lies in shells that aren't named, such as most elements' outer s, or in no orbital, as between the atoms. Most metals' empty p shells aren't projected on, so their neighbours' counts and shares take in part of that weight.", "The remaining notes are on the crystal's structure and ground state.", "The crystal's structure is within 0.1 Å of space group P6_3/mmc.", "r²SCAN can choose the wrong magnetic order, or give one to a crystal that really has none."], "caution": "The crystal's structure or ground state is in some doubt; see the notes after the results.", "structure": {"cell": {"a": 2.844, "b": 4.992, "c": 4.983}, "sites": [["Cr", "4a", 0, 0, 0], ["N", "4c", 0, 0.3297, 0.25]], "relaxed_in": "r²SCAN", "starting_structure": "a calculated one from the Open Quantum Materials Database"}, "values": {"filled_shells": {"Cr 3d": {"electrons_per_atom": 4.4, "centre_eV": -2.61, "lower_mark_eV": -5.7, "upper_mark_eV": -0.4}, "N 2p": {"electrons_per_atom": 4.2, "centre_eV": -4.23, "lower_mark_eV": -6.4, "upper_mark_eV": -1.1}}, "shares_within_0.3_eV_of_the_valence_band_top_percent": {"Cr 3d": 66, "N 2p": 30, "the rest": 4}, "shares_within_0.3_eV_of_the_conduction_band_bottom_percent": {"Cr 3d": 92, "N 2p": 6, "the rest": 2}, "shares_of_the_highest_filled_state_percent": {"Cr 3d": 56, "N 2p": 41, "the rest": 3}, "shares_of_the_lowest_empty_state_percent": {"Cr 3d": 94, "N 2p": 5, "the rest": 2}}, "ground_state": {"method": "r²SCAN", "program": "our DFT code", "energy_above_hull_meV_per_atom": 22, "magnetic_order": "antiferromagnetic"}, "notes_on_the_results": {"notes": ["The remaining notes are on the crystal's structure and ground state.", "The crystal's relaxation began in space group Pnma with 8 atoms in the primitive cell, and ended within 0.03 Å of the higher symmetry of space group Cmcm.", "The crystal lies 22 meV per atom above another structure of this formula, a measured one (COD 9016422) in space group Fm-3m.", "In its magnetic order, a distortion shifts atoms by up to 0.06 Å, which is averaged out in the structure that is given.", "Without a U, the gap in r²SCAN of a compound with moments on an open d shell can be several times too narrow."]}, "run_times": {"this_property": ["Our DFT code, r²SCAN single point with density of states (16 atoms, 5×5×5 k-mesh, 1,210-point k-mesh for the density of states, spin-polarised): 32 s on 16 vCPUs (AMD EPYC)."]}}